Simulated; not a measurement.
{"formula": "PtAu6Zn", "space_group": "I4/mmm", "property": "plasma frequency and Fermi velocity", "method": {"name": "r²SCAN", "program": "The DFT code and BoltzTraP2 26.3.1", "known_error": "In our tests on 28 metals, its plasma frequencies missed the measured ones by 13% in the median and were mostly too high, most of all in the magnets Fe and FeSn, at 1.7 and 2.6 times the measured."}, "notes": ["BoltzTraP2 interpolated the bands from 351 irreducible k-points. The sums over the Fermi surface are at 300 K, without spin–orbit coupling. The plasma frequency is Drude's, unscreened. All electrons are taken to have one mean free path λ, which isn't calculated. Correlations that make electrons heavier are left out."], "values": {"plasma_frequency_eV": 6.68, "rms_fermi_velocity_1e5_m_per_s": 9.37, "resistivity_times_mean_free_path_1e-16_ohm_m2": 11.2, "lowest_plasma_frequency_eV": 6.63, "highest_plasma_frequency_eV": 6.78, "resistivity_times_mean_free_path_along_best_axis_1e-16_ohm_m2": 10.7, "resistivity_times_mean_free_path_along_worst_axis_1e-16_ohm_m2": 11.4}, "structure": {"cell": {"a": 4.006, "c": 16.774}, "sites": [["Pt", "2a", 0, 0, 0], ["Au", "4e", 0, 0, 0.2447], ["Au", "8g", 0, 0.5, 0.119], ["Zn", "2b", 0, 0, 0.5]], "relaxed_in": "r²SCAN", "starting_structure": "a calculated one from the Alexandria database"}, "ground_state": {"method": "r²SCAN", "program": "dft", "energy_above_hull_meV_per_atom": 66, "magnetic_order": "none"}, "notes_on_the_results": {"notes": ["The plasma frequency is 6.63 eV in the ab plane and 6.78 along c, with a root mean square of 6.68. On their own k-mesh, these sums have 0.33 states per eV and atom at the Fermi level.", "The resistivity times λ is 11.4 × 10⁻¹⁶ Ω m² in the ab plane and 10.7 along c, with a harmonic mean of 11.2."]}, "run_times": {"this_property": ["r²SCAN single point with band energies, 2 runs (8 atoms, 400 k-points): 16 s (bands at 60 k-points) and 25 s (bands at 157 k-points) on 4 vCPUs (AMD EPYC).", "r²SCAN single point with band energies, 3 runs (8 atoms, 400 k-points): from 13 s (bands at 320 k-points) to 16 s (bands at 351 k-points) on 16 vCPUs (AMD EPYC), summing to 43 s.", "BoltzTraP2, band interpolation and Boltzmann transport, 3 runs (8 atoms, 6 bands): from 9 s (60 irreducible k-points) to 15 s (351 irreducible k-points) on 4 vCPUs (AMD EPYC), summing to 35 s.", "Together these used 17 vCPU-minutes."]}}